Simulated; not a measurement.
{"formula": "Ba3ZnTiWO9", "space_group": "P6_3mc", "property": "spin–orbit splittings at the band edges", "method": {"name": "r²SCAN with spin–orbit coupling", "program": "dft", "known_error": "In our tests on 11 semiconductors with no atom heavier than tellurium, r²SCAN's split-off energies were typically 5% under the measured ones (in Carrier and Wei, arXiv:cond-mat/0403409), while its gaps are usually too narrow, and its spin splittings have had only one test against measurement (Sakano et al., arXiv:1205.3005)."}, "notes": ["The bands, and so the gap, were made self-consistent with spin–orbit coupling, with no atom moved.", "The remaining notes are on the crystal's structure and ground state.", "In a wide-gap oxide of Ti, V, Nb, Ta, Mo or W, the gap in r²SCAN is typically 0 to 15% below the measured edge of absorption, by our tests."], "values": {"r²SCAN_gap_without_the_coupling_eV": 3.37, "r²SCAN_gap_with_the_coupling_eV": 3.28, "valence_top_at": "Γ", "conduction_bottom_at": "Γ", "valence_spin_splitting_meV": 0, "valence_spin_splitting_coefficient_α_eV_Å": "under 0.05", "conduction_spin_splitting_meV": 0, "conduction_spin_splitting_coefficient_α_eV_Å": "under 0.05"}, "structure": {"cell": {"a": 5.81, "c": 14.192}, "sites": [["Ba", "2a", 0, 0, 0], ["Ba", "2b", "1/3", "2/3", 0.1476], ["Ba", "2b", "1/3", "2/3", 0.8382], ["Zn", "2a", 0, 0, 0.2413], ["Ti", "2b", "1/3", "2/3", 0.6022], ["W", "2b", "1/3", "2/3", 0.4017], ["O", "6c", 0.1717, 0.8283, 0.662], ["O", "6c", 0.1741, 0.8259, 0.3329], ["O", "6c", 0.4823, 0.5177, 0.4925]], "relaxed_in": "r²SCAN", "starting_structure": "a calculated one from the Materials Project"}, "ground_state": {"method": "r²SCAN", "program": "dft", "energy_above_hull_meV_per_atom": 9, "magnetic_order": "none"}, "notes_on_the_results": {"notes": ["Without the coupling, neither edge is a threefold level that lies clear of the other bands, so no split-off energy is given.", "Spins at the valence edge: the band's two branches lie within 1 meV of each other. Near Γ they have no splitting that is linear in k, or one with a coefficient under 0.05 eV Å.", "Spins at the conduction edge: the band's two branches lie within 1 meV of each other. Near Γ they have no splitting that is linear in k, or one with a coefficient under 0.05 eV Å. The fit gives about 0.030, which is too small to be resolved here."]}, "run_times": {"this_property": ["r²SCAN+SOC single point with band energies (30 atoms, 32 k-points, with a search for the band edges over many further k-points): 69 s on 16 vCPUs (AMD EPYC)."]}}